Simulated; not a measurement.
{"formula": "ScIn2AlO6", "space_group": "R3", "property": "large polarons", "method": {"name": "r²SCAN, by Fröhlich's model and Feynman's solution of it, from the band masses, the Born charges and the vibrations at Γ", "program": "dft", "known_error": "In our tests on six simple semiconductors and halides, the electrons' coupling lay within 20% of the value that follows from measurements in five (listed by Devreese, arXiv:cond-mat/0004497) and was half of it in CuCl (whose measured phonon we took from memory), and holes, edges of d or f bands and compounds of Pb, Bi or Po weren't tested."}, "notes": ["Spin–orbit coupling is left out. Where an edge is made of the levels of In, other than s levels, it can change that carrier's mass severalfold, and the other values change with the mass.", "Masses are in electron masses, at the polar phonons' energy from each band edge, and α is the Fröhlich coupling. The model leaves out short-range forces, which can trap a carrier whatever its α.", "The remaining notes are on the crystal's structure and ground state.", "The gap in r²SCAN is typically 20 to 30% too narrow, by our tests."], "caution": "Some of these results are doubtful; see the notes after them.", "values": {"electron_frohlich_coupling": 1.34, "electron_polaron_binding_meV": 108, "electron_polaron_mass_m_e": 0.45, "hole_frohlich_coupling": 4.7, "hole_polaron_binding_meV": 398, "hole_polaron_mass_m_e": 15, "mean_longitudinal_polar_phonon_meV": 79}, "structure": {"cell": {"a": 5.272, "c": 13.995}, "sites": [["Sc", "3a", 0, 0, 0], ["In", "3a", 0, 0, 0.2148], ["In", "3a", 0, 0, 0.7201], ["Al", "3a", 0, 0, 0.5057], ["O", "9b", 0.0264, 0.7275, 0.5977], ["O", "9b", 0.0462, 0.3337, 0.1044]], "relaxed_in": "r²SCAN", "starting_structure": "a calculated one from the Alexandria database"}, "ground_state": {"method": "r²SCAN", "program": "dft", "energy_above_hull_meV_per_atom": 64, "magnetic_order": "none"}, "notes_on_the_results": {"notes": ["ε∞ is 4.14 and ε₀ is 14.2, and 1/ε∞ − 1/ε₀, as a mean over directions, is 0.171. The longitudinal polar modes that screen most lie between 56 and 88 meV.", "Electrons, at Γ: the conductivity mass is 0.35, and α uses ⟨√m⟩² = 0.35. Summed over the polar modes, α is 1.34, and with a mean phonon of 79 meV the length √(ħ/2mω) is 11.7 Å. The polaron is bound by 108 meV, and its mass is 0.45.", "Holes, at Γ: the conductivity mass is 3.9, and α uses ⟨√m⟩² = 4.3, over 2 bands. Summed over the polar modes, α is 4.70, and with a mean phonon of 79 meV the length √(ħ/2mω) is 3.3 Å. The polaron is bound by 398 meV, and its mass is 15. The bands' mixing, which is left out, would make the polaron heavier. By direction and band, the masses run from about 1.4 to 17 or more, so one mass stands for them only roughly. So heavy a carrier, with so short a length, may really be a small polaron, which this model doesn't describe."]}, "run_times": {"this_property": ["r²SCAN DFPT Γ-point phonons, permittivity and Born charges with their ground state (10 atoms, 98 k-points, further k-points of its own for the field's response): 29 s on 16 vCPUs (Intel Xeon).", "r²SCAN single point with band energies (10 atoms, 98 k-points, bands at 77 k-points): 20 s on 4 vCPUs (Intel Xeon).", "Together these used 9.1 vCPU-minutes."]}}